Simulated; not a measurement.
{"formula": "SrLaCoFeO6", "space_group": "Cm", "property": "magnetic ground state among collinear orders", "method": {"name": "r²SCAN+U (U = 2.3 eV on Co and 2.5 eV on Fe)", "program": "dft", "known_error": "On oxides and halides with a U in our tests, it told rightly whether a magnet has a net moment or is an antiferromagnet in 158 of 184, missed measured ordered moments by 0.3 μB on average, and gave an order to 10 of 11 that really have none. Its competing phases and elements may have used one too. Put on one zero, their energies agreed within 0.13 meV per atom in nine of ten, but about one magnetic run in fifty ended in another state."}, "notes": ["The moments are spins alone, and a site's is that within a sphere whose radius is about 0.4 of its atom's shortest bond.", "A label such as O4 counts that element's sites, in the structure's order.", "In our tests on oxides, the gap in r²SCAN with a U missed measured ones by 0.5 eV on average, and was about as often too wide as too narrow."], "caution": "Some of these results are doubtful; see the notes after them.", "values": {"magnetic_order": "ferromagnetic", "kind_of_order_is_decided_in_this_method": true, "net_moment_μB_per_formula_unit": 6.0, "magnetisation_T": 0.61, "site_moments_μB": {"Co": 1.58, "Fe": 3.76, "O4": 0.03, "O3": 0.03, "O1": 0.03}, "list_of_orders_from_another_structure_or_filling": [{"order": "parallel spins", "energy_meV_per_magnetic_atom": 0}, {"order": "spins opposed in 1/6 of the Co–Fe pairs at 3.84 Å", "energy_meV_per_magnetic_atom": 24}, {"order": "spins opposed in half of the Co–Fe pairs at 3.84 Å (1.2 μB on Co)", "energy_meV_per_magnetic_atom": 71}, {"order": "spins opposed in 1/3 of the Co–Fe pairs at 3.84 Å", "energy_meV_per_magnetic_atom": 80}]}, "structure": {"cell": {"a": 9.417, "b": 5.428, "c": 5.477, "beta": 125.46}, "sites": [["Sr", "2a", 0, 0, 0], ["La", "2a", 0.4993, 0, 0.4966], ["Co", "2a", 0.75, 0, 0.2497], ["Fe", "2a", 0.2496, 0, 0.7493], ["O", "2a", 0.5025, 0, 0.9518], ["O", "2a", 0.9969, 0, 0.5355], ["O", "4b", 0.2261, 0.2569, 0.4754], ["O", "4b", 0.2732, 0.2499, 0.0308]], "relaxed_in": "r²SCAN+U (U = 2.3 eV on Co and 2.5 eV on Fe)", "starting_structure": "a calculated one from the Materials Project"}, "ground_state": {"method": "r²SCAN+U", "program": "dft", "energy_above_hull_meV_per_atom": 2}, "notes_on_the_results": {"notes": ["By their coarse meshes of k-points, the list's energies can be several meV off.", "The runs in the list of orders had another structure, spin state or filling of the orbitals than the ground state, so their energies don't measure the coupling of its spins.", "The crystal's relaxation began in space group R3m with 20 atoms in the primitive cell, and didn't keep that symmetry.", "The pairs that O bridges at over 140° are Co–O–Fe at 3.84 Å (164 to 167°) and 3.86 Å (169°).", "This is the lowest state found from 15 collinear starts. The list's distances and energies, per Co or Fe atom, are from rougher runs with fewer k-points, on the structure to which parallel spins first relaxed. With the two compared states relaxed and with the full k-points, the best other state lies 20 meV per Co or Fe atom higher. The best other state turns over less often than the simplest orders do, as with two layers up and two down. Against parallel spins, one of the simplest lies at +59 meV per Co or Fe atom with the full k-points, and any that had only a rougher run may lie lower. The list leaves out further states, from +131 up.", "Parallel spins gain 28 meV per Co or Fe atom by a distortion that changes the crystal's symmetry, to which an opposed order led, and the comparison allows for that.", "The electrons with a U may settle in several states, and this is the lowest that a search found in this cell."]}}